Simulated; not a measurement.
{"formula": "SrGa2Ge2O8", "space_group": "P2_1/c", "property": "point defect", "of": {"defect": "La on Sr's site"}, "method": {"name": "HSE06 supercell at one k-point, with the atoms held where r²SCAN left them after a search in PBEsol, and corrected for its size", "program": "VASP 6.6.1, with our DFT code for the band gap and the permittivities, and pydefect 0.10.1 for the correction", "known_error": "Twenty donors' levels were 0.13 eV from measured ones on average, but the eight deeper than 0.1 eV were 0.3 off and the worst 1.2."}, "notes": ["Charges from +1 to −1 were calculated, in a supercell of 104 atoms whose images lie 12.5 Å apart. There, at one mean-value k-point, away from Γ, VASP relaxed ten defect structures with PBEsol, and then, with r²SCAN, the best at each charge that the defect held. A relaxation stops, often at its first step in the second functional, once it is predicted to gain under 4 meV more in the first or 8 meV in the second, and that gain is counted. One that runs out of steps may have up to 50 meV left. The size correction (after Kumagai and Oba) uses a static permittivity of 7.0 to 7.6 by axis.", "Only the nearest neighbours are listed, so longer bonds may be left out.", "The remaining notes are on the crystal's structure and ground state.", "The gap in r²SCAN is typically 20 to 30% too narrow, by our tests."], "caution": "Some of these results are doubtful; see the notes after them.", "values": {"host_band_gap_eV": 5.15, "stable_charges": [1, 0], "further_charges_may_be_stable": true, "transition_levels": [{"charges": "+1/0", "above_valence_band_eV": null, "below_conduction_band_eV": null}]}, "structure": {"cell": {"a": 8.592, "b": 9.694, "c": 9.214, "beta": 90.51}, "sites": [["Sr", "4e", 0.2499, 0.0869, 0.1152], ["Ga", "4e", 0.069, 0.6934, 0.0532], ["Ga", "4e", 0.4329, 0.0762, 0.7348], ["Ge", "4e", 0.0618, 0.0799, 0.7428], ["Ge", "4e", 0.4411, 0.6986, 0.0575], ["O", "4e", 0.0166, 0.0789, 0.3089], ["O", "4e", 0.0666, 0.6271, 0.6183], ["O", "4e", 0.0697, 0.1976, 0.6001], ["O", "4e", 0.2448, 0.075, 0.8292], ["O", "4e", 0.2614, 0.6348, 0.0022], ["O", "4e", 0.4243, 0.1981, 0.5843], ["O", "4e", 0.433, 0.6296, 0.6174], ["O", "4e", 0.4809, 0.0917, 0.3055]], "relaxed_in": "r²SCAN", "starting_structure": "a measured one from the Crystallography Open Database"}, "ground_state": {"method": "r²SCAN", "program": "our DFT code", "energy_above_hull_meV_per_atom": 0, "magnetic_order": "none"}, "notes_on_the_results": {"notes": ["VASP then ran HSE06 on two of the defect's structures and on the perfect cell, with the atoms held. Those are the states that were stable in r²SCAN or might become so, with any other spin that lay lowest in PBEsol but that neither of the two could hold, and the hybrid hasn't tested any other charge. The valence-band top is the perfect cell's highest level, moved by r²SCAN's step from its k-point to the true top, and the gap of 5.1 eV is HSE06's by our DFT code.", "As the Fermi level rises through the gap, the defect's charge goes from +1 to 0. (+1/0) isn't settled: at a charge of 0, the study in r²SCAN, with self-interaction taken out, traps its electron, and the hybrid binds it less than that study does, and by under 0.6 eV if at all, on a structure from that study. It isn't known whether the defect can turn negative.", "Counting from the valence-band top, the study from r²SCAN's energies, in the same gap, has (+1/0) at 4.54 eV. That study's energy at a charge of 0 isn't plain r²SCAN's, whose self-interaction tends to spread a carrier. The trapped electron's energy is taken from its orbital, as calculated in the same structure without that carrier. Not all of that study's levels are settled.", "At a charge of +1, it has 7 O at 2.51 to 2.60 Å, where Sr had 7 O at 2.58 to 2.70 Å.", "With self-interaction taken out, the study in r²SCAN traps an electron 0.60 eV from the conduction-band bottom, at a charge of 0. Methods can differ by half an eV or more on such a carrier, even on one structure.", "Where La has a partly filled d or f shell, its levels are less sure, since its structures and spins come from semilocal functionals, and a hybrid too can misplace such a shell. At a charge of −1 the extra electrons spread widely from each of the search's usual starting structures that settled in PBEsol, whose conduction band lies too low. So four distorted starting structures were relaxed again at a k-point where that band lies 0.53 eV higher. None gave a settled structure with those electrons localised in the gap. A DX centre isn't ruled out.", "These further numbers aren't settled. A state at a charge of 0 isn't counted, since a carrier is bound less than in r²SCAN with its self-interaction taken out. If it is counted, then by HSE06's own states, at +1 and 0, (+1/0) lies 0.18 eV inside the conduction band.", "No starting structure put a second electron into the first one's distortion, so a state with two may lie lower than any here, which would deepen its level or add one.", "HSE06 often makes so wide a gap too narrow, by a few tenths of an eV or, in the widest, by over 2 eV, so levels may lie further from one edge or both than is given, and one just inside the true gap may be missed."]}, "run_times": {"this_property": ["Our DFT code, r²SCAN single point (52 atoms, 16 k-points): 18 s on 16 vCPUs (AMD EPYC).", "Our DFT code, HSE06 single point (52 atoms, 8 k-points): 2.4 min on 32 vCPUs (AMD EPYC).", "Our DFT code, r²SCAN single point with band energies (52 atoms, 36 k-points, bands at 4 k-points): 25 s on 16 vCPUs (AMD EPYC).", "Our DFT code, r²SCAN DFPT Γ-point phonons, permittivity and Born charges with their ground state (52 atoms, 16 k-points, further k-points of its own for the field's response): 5.2 min on 16 vCPUs (AMD EPYC).", "pydefect, finite-size charge corrections, 18 runs: 2 to 3 s each on 4 vCPUs (AMD EPYC), summing to 44 s.", "Its runs, timed or not, include those on the perfect crystal, and the semilocal search for the defect's structures."]}}